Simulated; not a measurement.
{"formula": "RbNaMg2P2", "space_group": "P4mm", "property": "effective masses", "method": {"name": "r²SCAN+rVV10 without spin–orbit coupling or phonons, as the bare bands' conductivity masses, averaged over each edge's carriers at 300 K", "program": "The DFT code and BoltzTraP2 26.3.1", "known_error": "In our tests against HSE06 with spin–orbit coupling, r²SCAN's mean masses were 8% off for the electrons of 12 semiconductors and 13% off for the holes of nine, which were mostly too light."}, "notes": ["A carrier's mass is the harmonic mean over directions.", "The distance to the next band is the least at one k-point, among the states within 0.1 eV of the edge.", "Spin–orbit coupling splits a degenerate valence top, and can make the holes' density-of-states mass lighter.", "The remaining notes are on the crystal's structure and ground state.", "The gap in r²SCAN+rVV10 is typically 20 to 30% too narrow, by our tests."], "structure": {"cell": {"a": 4.368, "c": 7.762}, "sites": [["Rb", "1a", 0, 0, 0], ["Na", "1b", 0.5, 0.5, 0.3118], ["Mg", "2c", 0.5, 0, 0.6239], ["P", "1a", 0, 0, 0.4345], ["P", "1b", 0.5, 0.5, 0.8022]], "relaxed_in": "r²SCAN+rVV10", "starting_structure": "a calculated one from the Open Quantum Materials Database"}, "values": {"electron_mass_mₑ": 0.25, "electron_masses_by_direction_mₑ": {"in the ab plane": 0.23, "along c": 0.31}, "electron_density_of_states_mass_mₑ": 0.24, "effective_density_of_conduction_states_at_300_K_per_cm3": 3e+18, "conduction_bottom_at": "Γ", "distance_to_the_next_conduction_band_eV": 1.0, "hole_mass_mₑ": 0.92, "hole_masses_by_direction_mₑ": {"in the ab plane": 0.64, "along c": 10}, "hole_density_of_states_mass_mₑ": 3.5, "effective_density_of_valence_states_at_300_K_per_cm3": 1.7e+20, "valence_top_at": "Z", "distance_to_the_next_valence_band_eV": 0.0}, "ground_state": {"method": "r²SCAN+rVV10", "program": "dft", "energy_above_hull_meV_per_atom": 36, "magnetic_order": "none"}, "notes_on_the_results": {"notes": ["Two bands meet at the valence top, to within 5 meV."]}, "run_times": {"this_property": ["r²SCAN+rVV10 single point with band energies, 2 runs (6 atoms, 64 k-points): 7 s (bands at 1 k-point) and 13 s (bands at 50 k-points) on 4 vCPUs (Intel Xeon).", "r²SCAN+rVV10 single point with band energies, 5 runs (6 atoms, 64 k-points): from 6 s (bands at 249 k-points) to 15 s (bands at 320 k-points) on 16 vCPUs, summing to 51 s.", "BoltzTraP2, band interpolation and Boltzmann transport (6 atoms, 4 bands, 735 irreducible k-points): 26 s on 4 vCPUs (AMD EPYC).", "Together these used 17 vCPU-minutes."]}}